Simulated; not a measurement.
{"formula": "Cs3Sm(PO4)2", "space_group": "P-3m1", "property": "refractive index and optical absorption", "method": {"name": "r²SCAN by independent particles, moved to HSE06's gap, without excitons, local fields, phonons or spin–orbit coupling", "program": "our DFT code", "known_error": "We have no test with 4f electrons held in the core, and in our tests on 54 other crystals with direct gaps over 1.2 eV, it missed the refractive index measured below the gap by 3% on average."}, "notes": ["The 4f electrons of Sm are held in the core, so every transition from or to them is missing, and the real crystal can absorb light below these onsets.", "The onsets share the error of HSE06's gap. In our tests on 19 crystals other than halides to which it gave over 6 eV, HSE06 missed the measured gap, mostly an edge of absorption, by 0.65 eV on average, and was usually too narrow.", "The remaining notes are on the crystal's structure and ground state.", "Sm is calculated as trivalent, with its 4f electrons held in the core, so their moment and levels are left out. Its PAW file is pslibrary's, regenerated with an added f projector that was set by agreement with VASP.", "Sm's empty 4f level may really lie below the conduction band, and narrow the gap.", "The gap in r²SCAN is usually too narrow, unless a real 4f level lies inside it."], "values": {"refractive_index_at_long_wavelengths": 1.67, "electronic_permittivity": 2.8, "refractive_index_at_589_nm": 1.69, "refractive_index_at_589_nm_by_polarisation": {"across c": 1.7, "along c": 1.67}, "birefringence_at_long_wavelengths": 0.023, "birefringence_at_589_nm": 0.024, "abbe_number": 61, "onset_of_direct_absorption_at_1_per_μm_eV": 6.64, "onset_above_band_gap_eV": 0.2, "onset_of_direct_absorption_at_10_per_μm_eV": 7.17, "direct_absorption_at_589_nm_per_μm": 0, "efficiency_of_an_ideal_solar_cell_0.5_μm_thick_by_direct_absorption_percent": 0.0}, "structure": {"cell": {"a": 5.847, "c": 8.605}, "sites": [["Cs", "1a", 0, 0, 0], ["Cs", "2d", "1/3", "2/3", 0.2308], ["Sm", "1b", 0, 0, 0.5], ["P", "2d", "1/3", "2/3", 0.7136], ["O", "2d", "1/3", "2/3", 0.8907], ["O", "6i", 0.189, 0.811, 0.6525]], "relaxed_in": "r²SCAN", "starting_structure": "a calculated one from the Alexandria database"}, "ground_state": {"method": "r²SCAN", "program": "our DFT code", "energy_above_hull_meV_per_atom": 0, "magnetic_order_without_4f_moments": "none"}, "notes_on_the_results": {"notes": ["Every transition is moved up by 1.04 eV, which makes the least direct gap 6.57 eV, as in HSE06. The band gap in HSE06 is 6.44 eV, and without phonons nothing is absorbed between the two.", "The transition across r²SCAN's least direct gap, at Γ, is weak: its Kane energy 2|p|²/m is 0.93 eV, as a mean over polarisations (1.4 across c and 0.00 along c). That is summed over the 2 transitions within about 0.03 eV of the lowest. The first transition at that point whose mean Kane energy is 1 eV or more lies 0.45 eV higher.", "Some polarisation reaches 1 per μm at 6.60 eV, and at 7.03 eV all of them do, a spread of 0.43 eV. By axis, it is first reached at 6.60 eV across c and 7.03 eV along c.", "Up to 14 eV, the mean ε₂, smoothed by 0.1 eV, has peaks of 1.8 at 7.8 eV, 1.9 at 8.7 eV, 3.0 at 10.2 eV and 2.4 at 12.5 eV."]}, "run_times": {"this_property": ["Our DFT code, HSE06 single point with band energies (14 atoms, 36 k-points, bands at 3 k-points): 62 s on 16 vCPUs (Intel Xeon).", "Our DFT code, r²SCAN single point with independent-particle optics (14 atoms, 100 k-points, 108 bands, k·p interpolation between the k-points): 38 s on 4 vCPUs (Intel Xeon).", "Our DFT code, r²SCAN single point with independent-particle optics (14 atoms, 100 k-points, 1 k-point for the optics, 39 empty bands): 29 s on 4 vCPUs (Intel Xeon).", "Together these used 21 vCPU-minutes."]}}